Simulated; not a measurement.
{"material": "amorphous HfSiO₄", "defect": "Ga in place of Si", "method": "These results are calculated by density functional theory, in the hybrid HSE06 unless a key names another functional. The film is modelled by 6 periodic cells, with no surface, which were chosen from 8 for a low energy, a wide gap and few dangling bonds. First the learned potential PET-MAD-S 1.6 quenched them from the melt at about 70 K/ps, with springs to keep hot anions from pairing. r²SCAN then aged each by keeping whichever of over 100 local disturbances lowered it, and r²SCAN+rVV10 relaxed it to zero stress. Plain r²SCAN then relaxed its atoms once more. Each site is a random Si atom of a cell. The film only relaxes about the defect, and isn't melted or annealed with it, so an impurity that was there during growth may be bonded otherwise. Our plane-wave PAW DFT code relaxed each charge at fixed volume and spin, first in r²SCAN (500 eV) from distorted starts and from the neighbouring charges' structures, and then in HSE06 (450 eV) from the best of those, at Γ. Spin–orbit coupling and zero-point motion are left out. Charged cells have Kumagai and Oba's correction, and vertical levels that of Gake et al., both in our own code, with the film's dielectric constants from perturbation theory in r²SCAN, at Γ in one to three of its cells.", "known_error": "In our tests, mostly on vacancies, H and main-group guests in oxides and nitrides, a site's thermodynamic level in HSE06 moved by 0.05 eV in VASP at the same structures (root mean square), by 0.2 in a cell four times as large, and by 0.2 with 60% more starts, which moved a mean of six sites by 0.1. Most hardly moved, and a few by 1 eV or more. Those starts moved HSE06's vertical levels by 0.4 eV, and formation energies in both HSE06 and r²SCAN by 0.2, apart from two sites in Si₃N₄. Where we compared them, HSE06's gaps of such cells lay from about 1.5 eV under measured ones (SiO₂ and AlN) to about 1 over (Nb₂O₅), so whether a level near an edge is in a real film's gap isn't settled.", "check_against_measurements": "In HSE06, eleven vertical levels in amorphous oxides were 0.9 eV from measured absorption, photoemission and detrapping energies (root mean square), which misses our bar of 0.6, though an absorption also has the attraction that these leave out. The error in a change was 1.2 eV, against 2.1 for predicting none. HSE06's thermodynamic levels in two silicate glasses failed against redox potentials in melts: under 80% of pairs were in order, and changes were worse than predicting none. A melt compensates each charge and these cells don't, and the errors follow the defect's charge, by about 1 eV for each unit.", "definitions": "A level is the Fermi level at which two relaxed charges are equal in energy, whatever barrier lies between them. A vertical level keeps the atoms of its first charge, and has no attraction between electron and hole. Each method's edges are its own highest filled and lowest empty levels of the same cell with nothing added. They can be tail states, and they and the film's own traps can lie on the miscoordinated atoms that a fast quench leaves. U is the level at which a charge gains an electron less that at which it loses one. It is given only at sites where every carrier is on or beside the defect, and the spin on the Ga changes in both steps with no bond between anions made or broken, so its mean needn't be the difference of the mean levels. A carrier counts as spread if under about half of it lies in a sphere of 15 atoms' volume. So small a cell can't hold a shallow, hydrogen-like state. A state with no unpaired electron is spin-restricted. Each method has its own state of each charge, which is the lowest that it found, except that one with a spread carrier has to be 0.7 eV lower to count, and one with a carrier trapped elsewhere 0.5 eV. Charges that weren't tried can be lower, as the film itself can trap further carriers. A bond is any contact within 0.45 Å of the covalent radii's sum that no third atom bridges at over 80°. Formation energies have the Fermi level at the method's own valence edge, and exchange atoms with α-Ga and Si. They leave out what the glass itself gained, where undoing the defect shows a gain. If the Ga held all the change, its formal valence would be the charge plus 4. An atom's spin or share is that in its Voronoi cell.", "charges_tried": ["0", "−1", "−2", "−3"], "site": "3 of 6", "place_angstrom": [0.46, 10.37, 4.87], "bonds_of_the_Si_that_was_there_in_r2scan": "O at 1.58, O at 1.63, O at 1.67, O at 1.70 Å", "the_host_cells_atoms_by_number_of_bonds_in_r2scan": {"Hf": {"5": 3, "6": 9, "7": 6}, "O": {"2": 35, "3": 35, "4": 2}, "Si": {"4": 18}}, "structure_before_relaxing_made_from_the_r2scan_host": {"lattice_angstrom": [[11.518, -0.113, 0.34], [-0.113, 11.461, 0.199], [0.34, 0.199, 11.289]], "positions_angstrom": {"Hf1": [7.66, 9.2, 2.18], "Hf2": [6.88, 6.23, 3.73], "Hf3": [9.66, 10.24, 7.6], "Hf4": [7.88, 3.55, 4.8], "Hf5": [10.28, 5.76, 9.98], "Hf6": [1.87, 8.16, 2.47], "Hf7": [10.61, 1.58, 5.61], "Hf8": [9.3, 8.92, 10.45], "Hf9": [7.27, 6.75, 11.38], "Hf10": [7.3, 0.22, 5.04], "Hf11": [2.53, 3.62, 5.85], "Hf12": [1.2, 1.51, 1.29], "Hf13": [2.42, 6.29, 8.42], "Hf14": [11.29, 7.45, 7.28], "Hf15": [5.84, 5.38, 6.86], "Hf16": [1.48, 0.86, 7.5], "Hf17": [9.59, 0.59, 2.69], "Hf18": [4.98, 1.98, 6.75], "O19": [6.54, 9.59, 6.0], "O20": [5.34, 0.03, 6.17], "O21": [5.98, 5.49, 8.83], "O22": [7.21, 1.67, 10.68], "O23": [5.86, 9.75, 2.57], "O24": [10.62, 7.07, 11.47], "O25": [10.53, 7.1, 2.91], "O26": [0.44, 6.56, 8.76], "O27": [6.72, 6.99, 5.91], "O28": [11.37, 9.42, 6.47], "O29": [9.76, 3.47, 5.84], "O30": [6.53, 2.09, 5.36], "O31": [7.47, 4.14, 2.76], "O32": [2.27, 10.68, 8.38], "O33": [4.5, 3.94, 6.6], "O34": [4.78, 9.69, 8.24], "O35": [9.92, 5.5, 7.9], "O36": [4.1, 11.14, 3.84], "O37": [10.92, 6.75, 5.5], "O38": [9.6, 9.0, 1.24], "O39": [0.94, 3.48, 1.36], "O40": [8.79, 10.44, 9.35], "O41": [4.07, 6.64, 6.83], "O42": [8.59, 7.06, 9.86], "O43": [3.47, 5.2, 9.66], "O44": [3.64, 10.18, 10.57], "O45": [4.86, 0.98, 9.79], "O46": [3.94, 9.11, 5.83], "O47": [4.98, 6.28, 3.23], "O48": [0.95, 9.36, 3.75], "O49": [2.9, 8.11, 9.14], "O50": [2.88, 7.24, 4.4], "O51": [5.47, 6.03, 11.29], "O52": [6.28, 4.71, 4.91], "O53": [9.72, 2.86, 8.24], "O54": [4.51, 0.02, 1.01], "O55": [0.67, 8.42, 0.95], "O56": [7.76, 8.18, 4.07], "O57": [0.88, 2.35, 5.79], "O58": [3.36, 9.27, 2.07], "O59": [7.47, 6.99, 1.95], "O60": [11.11, 0.34, 1.5], "O61": [1.78, 7.71, 6.72], "O62": [3.01, 4.6, 4.2], "O63": [3.63, 1.87, 4.95], "O64": [3.06, 2.02, 7.4], "O65": [8.87, 5.54, 4.36], "O66": [5.37, 3.51, 10.48], "O67": [1.83, 4.95, 7.04], "O68": [8.08, 4.77, 0.2], "O69": [8.18, 10.69, 3.71], "O70": [2.5, 6.3, 2.16], "O71": [0.56, 1.94, 8.87], "O72": [9.82, 1.42, 10.4], "O73": [8.67, 0.18, 6.36], "O74": [10.49, 8.63, 8.75], "O75": [10.81, 3.91, 10.33], "O76": [2.63, 1.03, 11.13], "O77": [8.84, 8.62, 6.59], "O78": [10.95, 2.26, 3.45], "O79": [10.83, 11.32, 4.65], "O80": [7.52, 8.84, 11.43], "O81": [8.19, 11.25, 1.25], "O82": [11.07, 0.33, 7.19], "O83": [8.67, 1.66, 4.22], "O84": [1.79, 11.28, 5.4], "O85": [9.98, 4.26, 1.9], "O86": [8.54, 2.22, 1.32], "O87": [6.26, 2.34, 8.23], "O88": [11.47, 4.84, 3.86], "O89": [7.74, 4.32, 6.9], "O90": [2.12, 1.01, 2.9], "Si91": [3.19, 7.68, 5.93], "Si92": [7.57, 8.34, 5.68], "Si93": [10.4, 6.05, 4.17], "Si94": [11.27, 3.71, 2.73], "Si95": [9.3, 4.13, 7.3], "Si96": [10.69, 7.78, 1.45], "Si97": [8.47, 3.89, 1.51], "Si98": [5.95, 2.17, 9.79], "Si99": [3.33, 9.64, 9.08], "Si100": [4.42, 10.41, 2.42], "Si101": [5.05, 9.92, 6.68], "Si102": [5.02, 5.05, 10.07], "Si103": [3.41, 5.94, 3.43], "Si104": [4.0, 0.22, 10.91], "Si105": [8.57, 1.3, 11.39], "Si106": [2.99, 0.63, 4.18], "Si107": [10.66, 2.5, 9.55], "Ga108": [0.46, 10.37, 4.87]}}, "gap_in_hse06_ev": 6.04, "gap_in_r2scan_ev": 4.88, "levels": [{"charges": "0/−1", "above_valence_edge_in_hse06_ev": 0.75, "below_conduction_edge_in_hse06_ev": 5.29, "above_valence_edge_in_r2scan_ev": 0.13, "notes_on_hse06": ["Here the spin changes on the atoms beside the Ga, and hardly on the Ga itself."]}, {"charges": "−1/−2", "above_valence_edge_in_hse06_ev": 5.62, "below_conduction_edge_in_hse06_ev": 0.41, "above_valence_edge_in_r2scan_ev": 4.72, "notes_on_hse06": ["Here a carrier lies mainly on the film's atoms beyond the defect's first neighbours at charge −2, in a trap that the film has anyway or that the defect made."]}, {"charges": "−2/−3", "above_valence_edge_in_hse06_ev": 4.99, "below_conduction_edge_in_hse06_ev": 1.05, "above_valence_edge_in_r2scan_ev": 4.14, "notes_on_hse06": ["Here a carrier lies mainly on the film's atoms beyond the defect's first neighbours at charge −2, in a trap that the film has anyway or that the defect made."]}, {"charges": "−1/−3", "above_valence_edge_in_hse06_ev": 5.31, "below_conduction_edge_in_hse06_ev": 0.73, "above_valence_edge_in_r2scan_ev": 4.43}], "vertical_levels": [{"from_charge": "0", "to_charge": "−1", "above_valence_edge_in_hse06_ev": 2.52, "below_conduction_edge_in_hse06_ev": 3.51}, {"from_charge": "−3", "to_charge": "−2", "above_valence_edge_in_hse06_ev": 2.58, "below_conduction_edge_in_hse06_ev": 3.46}], "states_in_hse06": [{"charge": "0", "unpaired_electrons": 1, "carriers": "on or beside the defect", "lowest_of_the_charges_tried_at_fermi_levels": "below 0.75 eV", "formation_energy_in_r2scan_ev": 5.16, "bonds_of_the_added_Ga": "O at 1.75, O at 1.85, O at 1.87, O at 1.93 Å", "atoms_with_most_spin": [{"atom": "O28", "spin": 0.82, "from_the_added_atom_angstrom": 1.9, "bonds": "Ga at 1.93, Hf at 2.22, Hf at 2.25 Å"}], "other_minima": [{"uncorrected_energy_over_this_in_hse06_ev": -0.3, "unpaired_electrons": 1, "carriers": "some trapped elsewhere in the film"}, {"uncorrected_energy_over_this_in_hse06_ev": 0.07, "unpaired_electrons": 1}], "unpaired_electrons_tried_in_either_method": [1], "starts": {"HSE06": 4, "r²SCAN": 8}, "largest_force_ev_per_angstrom": 0.03, "relaxed_positions_of_atoms_that_moved_over_0.15_angstrom": {"Hf14": [11.32, 7.22, 7.38], "O23": [5.83, 9.71, 2.42], "O28": [11.28, 9.21, 6.41], "O36": [4.31, 11.31, 3.81], "O48": [0.87, 9.06, 3.7], "O58": [3.27, 9.51, 2.12], "O63": [3.71, 2.0, 4.92], "O71": [0.48, 1.8, 8.74], "O79": [10.68, 11.39, 4.51], "O82": [11.19, 0.07, 6.99], "O84": [2.03, 11.35, 5.47], "Si106": [3.14, 0.7, 4.2], "Ga108": [0.57, 10.44, 4.72]}}, {"charge": "−1", "unpaired_electrons": 0, "lowest_of_the_charges_tried_at_fermi_levels": "above 0.75 eV and below 5.31 eV", "formation_energy_in_r2scan_ev": 5.3, "correction_included_in_hse06_ev": 0.11, "bonds_of_the_added_Ga": "O at 1.75, O at 1.83, O at 1.88, O at 1.90 Å", "unpaired_electrons_tried_in_either_method": [0], "starts": {"HSE06": 1, "r²SCAN": 8}, "largest_force_ev_per_angstrom": 0.015, "relaxed_positions_of_atoms_that_moved_over_0.15_angstrom": {"O28": [11.33, 9.33, 6.64], "O48": [0.94, 9.09, 3.72], "O58": [3.31, 9.42, 2.05], "O74": [10.38, 8.47, 8.77], "O79": [10.7, 11.39, 4.55], "O84": [1.97, 11.37, 5.5]}}, {"charge": "−2", "unpaired_electrons": 1, "carriers": "some trapped elsewhere in the film", "formation_energy_in_r2scan_ev": 10.02, "correction_included_in_hse06_ev": 0.56, "bonds_of_the_added_Ga": "O at 1.75, O at 1.83, O at 1.88, O at 1.91 Å", "atoms_with_most_spin": [{"atom": "Hf17", "spin": 0.39, "from_the_added_atom_angstrom": 3.8, "bonds": "O at 1.96, O at 2.11, O at 2.12, O at 2.16, O at 2.32, O at 2.48, O at 2.72 Å"}, {"atom": "Hf1", "spin": 0.25, "from_the_added_atom_angstrom": 5.4, "bonds": "O at 1.95, O at 2.17, O at 2.19, O at 2.20, O at 2.27, O at 2.29, O at 2.29 Å"}], "other_minima": [{"uncorrected_energy_over_this_in_hse06_ev": 0.59, "unpaired_electrons": 1, "carriers": "on or beside the defect"}, {"uncorrected_energy_over_this_in_hse06_ev": 0.74, "unpaired_electrons": 1, "carriers": "on or beside the defect"}], "unpaired_electrons_tried_in_either_method": [1], "starts": {"HSE06": 3, "r²SCAN": 16}, "largest_force_ev_per_angstrom": 0.01, "relaxed_positions_of_atoms_that_moved_over_0.15_angstrom": {"Hf5": [10.39, 5.67, 10.06], "Hf8": [9.11, 8.96, 10.33], "Hf17": [9.52, 0.35, 2.69], "O22": [7.18, 1.54, 10.59], "O23": [5.78, 9.56, 2.38], "O24": [10.87, 6.54, 11.74], "O25": [10.38, 7.2, 2.96], "O28": [11.34, 9.3, 6.63], "O36": [4.28, 11.23, 3.82], "O38": [9.58, 8.73, 0.94], "O40": [8.7, 10.48, 9.22], "O42": [8.7, 6.94, 10.01], "O47": [5.03, 6.16, 3.14], "O48": [0.97, 9.0, 3.78], "O50": [3.08, 7.24, 4.4], "O58": [3.22, 9.53, 2.07], "O68": [8.05, 4.61, 0.25], "O69": [7.67, 10.86, 3.61], "O71": [0.51, 1.82, 8.76], "O74": [10.36, 8.55, 8.78], "O78": [11.21, 2.3, 3.56], "O79": [10.66, 11.3, 4.52], "O80": [7.4, 8.72, 11.36], "O81": [8.19, 11.06, 1.06], "O82": [11.11, 0.28, 7.03], "O84": [1.98, 11.34, 5.47], "O85": [9.9, 3.98, 1.99], "O86": [8.37, 2.06, 1.32], "O88": [11.46, 4.96, 3.75], "Si96": [10.68, 7.61, 1.41], "Si97": [8.39, 3.71, 1.54]}}, {"charge": "−3", "unpaired_electrons": 0, "carriers": "on or beside the defect", "lowest_of_the_charges_tried_at_fermi_levels": "above 5.31 eV", "formation_energy_in_r2scan_ev": 14.16, "correction_included_in_hse06_ev": 1.07, "bonds_of_the_added_Ga": "O at 1.93, O at 2.04, O at 2.22, Hf at 2.86 Å", "other_minima": [{"uncorrected_energy_over_this_in_hse06_ev": 0.21, "unpaired_electrons": 0}], "unpaired_electrons_tried_in_either_method": [0, 2], "starts": {"HSE06": 2, "r²SCAN": 20}, "largest_force_ev_per_angstrom": 0.031, "relaxed_positions_of_atoms_that_moved_over_0.15_angstrom": {"Hf6": [1.69, 8.08, 2.85], "Hf12": [1.16, 1.54, 1.46], "Hf14": [11.37, 7.47, 7.11], "Hf16": [1.55, 0.78, 7.32], "O20": [5.34, 0.08, 6.32], "O23": [5.7, 9.57, 2.48], "O25": [10.07, 6.98, 2.9], "O29": [9.72, 3.36, 5.95], "O35": [9.68, 5.19, 8.22], "O36": [4.29, 11.27, 3.92], "O37": [10.24, 6.37, 5.98], "O41": [4.18, 6.69, 6.96], "O47": [5.1, 6.14, 3.11], "O48": [0.4, 7.33, 4.2], "O50": [3.21, 7.25, 4.47], "O53": [9.62, 2.61, 8.3], "O55": [0.52, 8.37, 1.33], "O58": [3.08, 9.42, 2.44], "O63": [3.78, 2.03, 4.9], "O69": [7.98, 10.73, 3.67], "O71": [0.55, 1.83, 8.75], "O76": [2.59, 1.06, 11.28], "O77": [8.71, 8.73, 6.55], "O79": [10.62, 11.36, 4.51], "O84": [2.06, 11.44, 5.58], "O89": [7.67, 4.19, 6.92], "Si93": [10.53, 6.2, 4.35], "Si95": [9.19, 3.91, 7.42], "Si96": [10.54, 7.72, 1.57], "Si100": [4.33, 10.38, 2.53], "Si106": [3.13, 0.71, 4.28], "Ga108": [0.62, 10.15, 4.49]}}]}